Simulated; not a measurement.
{"formula": "Sr4RhPt", "space_group": "C2/c", "property": "electric field gradients and quadrupole couplings", "method": {"name": "r²SCAN", "program": "dft", "known_error": "These runs use's own PAW data, which differ from the ground state's."}, "notes": ["The gradients are for atoms at rest. Vzz is the tensor's principal value of largest size. A coupling is the size of eQVzz/h, for the isotope's tabulated quadrupole moment Q (Stone, IAEA, INDC(NDS)-0833, 2021). A site's number counts its element's sites in the structure's order.", "Spin–orbit coupling is left out, which can move the gradients at and beside Pt. In our tests it moved some heavy elements' by next to nothing, and Bi's in Bi₂Se₃ by over half.", "We haven't compared a gradient at Pt with measurement, so the known error doesn't cover it."], "caution": "Some of these results are doubtful; see the notes after them.", "structure": {"cell": {"a": 9.725, "b": 14.177, "c": 6.886, "beta": 125.07}, "sites": [["Sr", "8f", 0.1287, 0.1775, 0.0964], ["Sr", "8f", 0.2011, 0.4434, 0.2594], ["Rh", "4e", 0, 0.0024, 0.25], ["Pt", "4e", 0, 0.6358, 0.25]], "relaxed_in": "r²SCAN", "starting_structure": "a calculated one from the Alexandria database"}, "values": {"sites": {"Sr1": {"Vzz_1e21_V_per_m2": 2.21, "asymmetry": 0.87, "isotope": "87Sr", "quadrupole_coupling_size_MHz": 16.3, "highest_NQR_line_MHz": 2.54}, "Sr2": {"Vzz_1e21_V_per_m2": -4.85, "asymmetry": 0.79, "isotope": "87Sr", "quadrupole_coupling_size_MHz": 35.8, "highest_NQR_line_MHz": 5.65}, "Rh": {"Vzz_1e21_V_per_m2": -5.7, "asymmetry": 0.82}, "Pt": {"Vzz_1e21_V_per_m2": 9.79, "asymmetry": 0.2, "Vzz_axis": "at 33° to its shortest bond (to Sr)"}}}, "ground_state": {"method": "r²SCAN", "program": "dft", "energy_above_hull_meV_per_atom": 11, "magnetic_order": "none"}, "notes_on_the_results": {"notes": ["By Löwdin's projections in the DFT code, Pt's d orbitals hold 9.22 electrons, and dxy + dx²−y² − (dxz + dyz)/2 − dz² is +0.01, with z along the axis of Vzz. These counts move charge from anions to cations, so they compare only between sites with like neighbours, and to about 0.03 electron. A positive imbalance makes Vzz more positive, but uneven p orbitals, which aren't counted, often outweigh it.", "The gradient at Pt is what is left of large parts that cancel.", "At Sr1, Sr2 and Rh, a coarser mesh of k-points may change the gradient by up to a quarter, or by 0.04 × 10²¹ V/m² where it is small.", "Where the asymmetry is near 1, Vzz's sign and axis say little."]}, "run_times": {"this_property": ["r²SCAN single point with electric field gradients (12 atoms, 480 k-points): 2.8 min on 4 vCPUs (Intel Xeon).", "r²SCAN single point with electric field gradients on a coarser k-mesh as a check (12 atoms, 224 k-points): 56 s on 4 vCPUs (Intel Xeon).", "r²SCAN single point (12 atoms, 224 k-points): 21 s on 16 vCPUs (AMD EPYC).", "Together these used 20 vCPU-minutes."]}}